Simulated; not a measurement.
{"formula": "CsPaH2Br8", "space_group": "P-1", "property": "electric field gradients and quadrupole couplings", "method": {"name": "r²SCAN+rVV10", "program": "dft", "known_error": "In our tests on 74 crystals, 83 quadrupole couplings of various elements lay typically 10% from the measured ones, and within 25% four times in five, though small ones can be far off."}, "notes": ["The gradients are for atoms at rest. Vzz is the tensor's principal value of largest size. A coupling is the size of eQVzz/h, for the isotope's tabulated quadrupole moment Q (Stone, IAEA, INDC(NDS)-0833, 2021). A site's number counts its element's sites in the structure's order. The gradients are calculated with harder PAW data than usual, which can change the gradients at elements other than Pa by about a tenth.", "Spin–orbit coupling is left out, which can move the gradients at and beside Pa. In our tests it moved some heavy elements' by next to nothing, and Bi's in Bi₂Se₃ by over half.", "Our tests had no ²H.", "The remaining notes are on the crystal's structure and ground state.", "Few compounds of Pa have been made, so a missing competing phase is likelier than usual.", "Where empty 5f levels set the gap, that in r²SCAN+rVV10 can be far narrower than a hybrid functional's, and we haven't tested it against measurement.", "With spin–orbit coupling a gap in r²SCAN+rVV10 is usually too narrow, so it needn't be nearer the real one than the gap without."], "caution": "Some of these results are doubtful; see the notes after them.", "values": {"sites": {"Cs": {"Vzz_1e21_V_per_m2": -1.49, "asymmetry": 0.81, "isotope": "133Cs", "quadrupole_coupling_size_MHz": 0.123, "highest_NQR_line_MHz": 0.025}, "Pa": {"Vzz_1e21_V_per_m2": -3.68, "asymmetry": 0.94, "Vzz_axis": "at 24° to its shortest bond (to Br)"}, "H": {"Vzz_1e21_V_per_m2": 1.74, "asymmetry": 0.01, "isotope": "2H", "quadrupole_coupling_size_MHz": 0.12, "highest_NQR_line_MHz": 0.09}, "Br1": {"Vzz_1e21_V_per_m2": 8.37, "asymmetry": 0.32, "isotope": "79Br", "quadrupole_coupling_size_MHz": 62.5, "highest_NQR_line_MHz": 31.8}, "Br2": {"Vzz_1e21_V_per_m2": -8.53, "asymmetry": 0.84, "isotope": "79Br", "quadrupole_coupling_size_MHz": 63.7, "highest_NQR_line_MHz": 35.4}, "Br3": {"Vzz_1e21_V_per_m2": 8.79, "asymmetry": 0.44, "isotope": "79Br", "quadrupole_coupling_size_MHz": 65.6, "highest_NQR_line_MHz": 33.9}, "Br4": {"Vzz_1e21_V_per_m2": 64.0, "asymmetry": 0.09, "isotope": "79Br", "quadrupole_coupling_size_MHz": 478, "highest_NQR_line_MHz": 239}}}, "structure": {"cell": {"a": 6.835, "b": 6.716, "c": 9.487, "alpha": 91.53, "beta": 61.3, "gamma": 81.43}, "sites": [["Cs", "1a", 0, 0, 0], ["Pa", "1b", 0, 0, 0.5], ["H", "2i", 0.444, 0.3956, 0.7264], ["Br", "2i", -0.0004, 0.3223, 0.6757], ["Br", "2i", 0.3215, 0.7766, 0.5525], ["Br", "2i", 0.3264, 0.1108, 0.2255], ["Br", "2i", 0.3223, 0.4511, 0.8987]], "relaxed_in": "r²SCAN+rVV10", "starting_structure": "a calculated one from the Alexandria database"}, "ground_state": {"method": "r²SCAN+rVV10", "program": "dft", "energy_above_hull_meV_per_atom": 8, "magnetic_order": "none"}, "notes_on_the_results": {"notes": ["Where the asymmetry is near 1, Vzz's sign and axis say little.", "The remaining notes are on the crystal's structure and ground state.", "The crystal's relaxation moved far from the starting structure.", "The crystal's strongest bonds, judged by their lengths, formed chains before its relaxation, and now form a three-dimensional network."]}, "run_times": {"this_property": ["r²SCAN+rVV10 single point with electric field gradients (12 atoms, 120 k-points, 800 eV cutoff): 37 s on 16 vCPUs (AMD EPYC)."]}}